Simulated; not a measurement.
{"reaction": "Cu(iPrCp) → Cu + iPrCp", "what": "Loss of iPrCp from (isopropylcyclopentadienyl)copper as a radical, in the gas", "ligands": {"iPrCp": "isopropylcyclopentadienyl"}, "about": "Each species is calculated as one uncharged molecule in vacuum, in its lowest form found, whatever its form in a real solid, liquid or vapour. Molecules are chosen to fill series, and some have never been made.", "series": ["Loss of iPrCp from M(iPrCp) as a radical, in the gas", "Loss of X from CuX as a radical, in the gas"], "method": {"program": "The DFT code, in Gaussian basis sets, with all electrons and scalar relativity (X2C).", "structures": "Shapes, conformers and spins were searched with the learned potential OrbMol-v2. The lowest few of each spin were then relaxed in PBE0-D3(BJ), which also gave the harmonic vibrations. That used x2c-TZVPPall on C and H, and the energies' basis on other atoms.", "energies": "Single points on those structures, each with a search for lower electronic states, in x2c-TZVPPall (quadruple zeta from K on) with added diffuse functions, and with no counterpoise correction. Open shells are unrestricted, and so is a singlet where that lowers it. Each species has the spin that is lowest in ωB97M-V, which is the main method. ωB97M(2) is a double hybrid. Its second-order term can fail badly for a partly filled d shell, above all in the first row.", "CCSD(T)": "On restricted Hartree–Fock orbitals, in x2c-TZVPPall, plus MP2's change on going to x2c-QZVPPall with added diffuse functions. Hf to Hg instead have cc-pwCVTZ-PP and cc-pwCVQZ-PP, with core potentials. The valence is correlated, with any shells just under it, and the rest is frozen. It isn't extrapolated to a complete basis. Where CCSD(T)'s reference wasn't Hartree–Fock's lowest determinant, both runs of MP2 kept that reference, by maximum overlap. ", "thermal_terms": "An ideal gas at 1 bar, of rigid rotors with PBE0-D3(BJ)'s unscaled harmonic vibrations. The entropy of modes under about 100 cm⁻¹ is damped by Grimme's formula. Only one conformer counts, so entropies and free energies of floppy molecules are rough. All the methods share these terms, and the spin–orbit shift.", "charges_and_bond_orders": "Intrinsic charges and spin populations come from the DFT code's own form of intrinsic atomic orbitals, and bond orders are Wiberg–Mayer indices in similar orbitals.", "spin_orbit_coupling": "Only degenerate radicals' first-order lowering is counted, from their PBE0 orbitals, or for a free atom from the DFT code's built-in PBE atom."}, "check_against_measurements": "This reaction counts as unchecked, as the check had too few cases like it. On 30 measured transition metals' bond enthalpies (nearly all to F, Cl or methyl, and none of them to Zr or Hf), ωB97M-V is off by a mean of 18 kJ/mol (4.8%), and passes the marks that were set beforehand.", "check_of_the_search": "Of 139 random reactions that were searched again, with 2.5 times the effort and other random starts, 0 of 263 species and 2 of 32 saddles came out over 4 kJ/mol lower. The largest fall in a barrier was 41 kJ/mol (13%). The reaction enthalpies moved by a mean of 0.1 kJ/mol (0.04%). That leaves out 1 whose repeat hadn't ended.", "doubts": ["Some of these results are doubtful; see the notes after them."], "products_less_reactants": {"enthalpy_at_298_K_kJ_per_mol": {"ωB97M-V": 223.1, "PBE0-D3(BJ)": 198.5, "r²SCAN-D4": 207.1, "ωB97M(2)": 241.8, "CCSD(T)": 252.3}, "agreement": "The 5 values agree on its sign. They span 54 kJ/mol, or 24% of ωB97M-V's.", "its_parts_kJ_per_mol": {"ωB97M-V electronic energy": 227.5, "spin–orbit shift": 0.0, "PBE0-D3(BJ) zero-point energy": -7.1, "heating to 298 K": 2.7}, "PBE0-D3(BJ)_entropy_at_298_K_J_per_mol_K": 138, "ωB97M-V_Gibbs_energy_at_1_bar_kJ_per_mol": {"298 K": 182, "500 K": 154, "700 K": 125}, "D3(BJ)_dispersion's_part_of_PBE0's_value_kJ_per_mol": 8.6}, "the_broken_bond_in_PBE0-D3(BJ)": {"ligand": "iPrCp", "binds": "by 5 of its 5 possible donor atoms", "distances_Å": {"Cu–C": [2.148, 2.149, 2.155, 2.165, 2.166]}, "sum_of_those_bonds'_orders": 0.66, "ligand's_intrinsic_charge_e": -0.89, "ligand's_Bader_charge_e": -0.54, "electronic_energy_to_part_the_unrelaxed_fragments_kJ_per_mol": 226, "their_relaxation_afterwards_kJ_per_mol": {"the rest": 0, "the ligand": -23}}, "ceilings_on_the_rate": {"method": "A rough ceiling, as no path was searched: the equilibrium constant, times the rate at which the two products would rejoin if every collision of hard spheres 5 Å across did so, and at most kT/h. A barrier to rejoining, a change of spin or the need to line up makes the real rate lower, perhaps by powers of ten. It's the forward rate alone, in the high-pressure limit, so a small molecule at a reactor's pressure can be far slower, and a surface far faster. The rates aren't checked against measurements, and an error of 10 kJ/mol changes one 8-fold at 300 °C. The methods share their entropies, whose error can be tenfold too, and isn't in the spread.", "200 °C": {"log10_of_the_rate_per_s": {"ωB97M-V": -7.6, "PBE0-D3(BJ)": -4.9, "r²SCAN-D4": -5.8, "ωB97M(2)": -9.7, "CCSD(T)": -10.8}, "spread_across_methods_in_powers_of_ten": 5.9, "in_ωB97M-V": {"set_by": "the products' parting", "ΔH_kJ_per_mol": 223, "log10_of_the_prefactor_of_exp(−ΔH/RT)_per_s": 17.1}}, "300 °C": {"log10_of_the_rate_per_s": {"ωB97M-V": -3.3, "PBE0-D3(BJ)": -1.1, "r²SCAN-D4": -1.9, "ωB97M(2)": -5.0, "CCSD(T)": -6.0}, "spread_across_methods_in_powers_of_ten": 4.9, "in_ωB97M-V": {"set_by": "the products' parting", "ΔH_kJ_per_mol": 223, "log10_of_the_prefactor_of_exp(−ΔH/RT)_per_s": 17.0}}, "400 °C": {"log10_of_the_rate_per_s": {"ωB97M-V": -0.3, "PBE0-D3(BJ)": 1.6, "r²SCAN-D4": 0.9, "ωB97M(2)": -1.8, "CCSD(T)": -2.6}, "spread_across_methods_in_powers_of_ten": 4.2, "in_ωB97M-V": {"set_by": "the products' parting", "ΔH_kJ_per_mol": 223, "log10_of_the_prefactor_of_exp(−ΔH/RT)_per_s": 17.0}}}, "species": [{"species": "Cu(iPrCp)", "name": "(isopropylcyclopentadienyl)copper", "formula": "C8H11Cu", "spin": "singlet", "spins_tried": ["singlet", "triplet"], "starts_relaxed": {"by the learned potential": 38, "by DFT, until clearly higher": 3}, "in_PBE0-D3(BJ)": {"bonds_to_the_centre": [{"ligand": "iPrCp", "count": 1, "binds": "by 5 of its 5 possible donor atoms", "distances_Å": {"Cu–C": [2.148, 2.149, 2.155, 2.165, 2.166]}, "sum_of_those_bonds'_orders": 0.66, "ligand's_intrinsic_charge_e": -0.89}], "centre's_charge_e": {"intrinsic": 0.89, "Bader": 0.54}, "dipole_moment_D": 2.04, "highest_filled_level_eV": -5.47, "orbital_gap_eV": 3.36, "zero_point_energy_kJ_per_mol": 438.1, "entropy_at_298_K_J_per_mol_K": 406, "strongest_harmonic_infrared_bands_[cm⁻¹,km/mol]": [[769, 85], [832, 27], [3104, 25], [3114, 54], [3128, 50]], "atoms_Å": "Cu 0.000 0.000 0.000; C 0.857 -1.126 1.617; C 1.891 -0.396 0.955; C 2.855 0.573 1.580; C 2.405 1.036 2.957; C 3.126 1.771 0.679; C 1.927 -0.862 -0.396; C 0.937 -1.872 -0.556; C 0.273 -2.034 0.688; H 0.594 -1.044 2.661; H 3.808 0.041 1.709; H 3.133 1.726 3.386; H 1.444 1.555 2.894; H 2.291 0.200 3.648; H 3.886 2.424 1.116; H 2.211 2.356 0.546; H 3.473 1.467 -0.309; H 2.631 -0.551 -1.152; H 0.750 -2.438 -1.455; H -0.511 -2.744 0.904"}}, {"species": "Cu", "name": "copper atom", "formula": "Cu", "spin": "doublet", "⟨S²⟩_in_ωB97M-V": 0.75, "in_PBE0-D3(BJ)": {"centre's_intrinsic_spin_population": 1.0, "dipole_moment_D": 0.0, "highest_filled_level_eV": -5.53, "orbital_gap_eV": 2.73, "zero_point_energy_kJ_per_mol": 0.0, "entropy_at_298_K_J_per_mol_K": 166, "atoms_Å": "Cu 0.000 0.000 0.000"}}, {"species": "iPrCp", "name": "isopropylcyclopentadienyl radical", "formula": "C8H11", "smiles": "CC(C)C1=CC=C[CH]1", "spin": "doublet", "⟨S²⟩_in_ωB97M-V": 0.766}], "notes_on_the_results": {"doubts": ["ωB97M-V's reaction energy is 29 kJ/mol below CCSD(T)'s 257 (both electronic), so the main value is unsure.", "The DFT code warned of Cu in CCSD(T) (reference not lowest), so that method's value is less sure."]}, "run_times": ["search over shapes, conformers and spins, with the learned potential OrbMol-v2, 2 runs (19 to 20 atoms): 40 to 117 s each on 4 vCPUs (AMD EPYC).", "PBE0-D3(BJ) relaxations and vibrations, in the DFT code, 2 runs (19 to 20 atoms): 66 to 325 s each on 8 vCPUs (AMD EPYC).", "single points in four functionals, with PBE0's charges and bond orders, in the DFT code, 2 runs (19 to 20 atoms): 61 to 625 s each on 8 vCPUs (AMD EPYC).", "PBE0-D3(BJ) relaxations and vibrations, in the DFT code (1 atoms): 16 s on 4 vCPUs (AMD EPYC).", "single points in four functionals, with PBE0's charges and bond orders, in the DFT code (1 atoms): 23 s on 4 vCPUs (AMD EPYC).", "CCSD(T) in a triple-zeta basis, and MP2 in a quadruple-zeta one, in the DFT code, 2 runs (19 to 20 atoms): 458 to 523 s each on 32 vCPUs (AMD EPYC).", "CCSD(T) in a triple-zeta basis, and MP2 in a quadruple-zeta one, in the DFT code, 2 runs (1 atoms): 8 to 10 s each on 4 vCPUs (AMD EPYC).", "CCSD(T) in a triple-zeta basis, and MP2 in a quadruple-zeta one, in the DFT code, in which at least one calculation stopped for want of memory (19 atoms): 153 s on 16 vCPUs (AMD EPYC).", "PBE0-D3(BJ) single points of the two unrelaxed fragments, in the DFT code (19 atoms): 17 s on 4 vCPUs (AMD EPYC)."]}